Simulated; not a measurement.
{"formula": "KMnBr2Cl", "space_group": "P4/mmm", "property": "refractive index and optical absorption", "method": {"name": "r²SCAN+U+rVV10 by independent particles, moved to HSE06's gap, without excitons, local fields, phonons or spin–orbit coupling", "program": "dft", "known_error": "We have no test on magnets, and in our tests on 54 other crystals with direct gaps over 1.2 eV, it missed the refractive index measured below the gap by 3% on average."}, "notes": ["In a magnet one shift for all transitions is crude, and those within an ion's own shell, which colour many such crystals, are missing.", "The onsets share the error of HSE06's gap. We have no test on such salts of divalent manganese, and in our tests on ten ionic halides without moments, to which it gave 4 to 6 eV, HSE06 was 1.1 to 2.6 eV narrower than the measured band gap.", "The remaining notes are on the crystal's structure and ground state.", "In our tests on five chlorides and bromides, the gap in r²SCAN with a U was up to 1.5 eV too narrow.", "r²SCAN+U+rVV10 can choose the wrong magnetic order, or give one to a crystal that really has none."], "values": {"refractive_index_at_long_wavelengths": 1.82, "electronic_permittivity": 3.29, "refractive_index_at_589_nm": 1.86, "refractive_index_at_589_nm_by_polarisation": {"across c": 1.87, "along c": 1.83}, "birefringence_at_long_wavelengths": 0.037, "birefringence_at_589_nm": 0.044, "abbe_number": 28, "onset_of_direct_absorption_at_1_per_μm_eV": 5.02, "onset_above_band_gap_eV": 0.41, "onset_of_direct_absorption_at_10_per_μm_eV": 5.16, "direct_absorption_at_589_nm_per_μm": 0, "efficiency_of_an_ideal_solar_cell_0.5_μm_thick_by_direct_absorption_percent": 0.0}, "structure": {"cell": {"a": 5.346, "c": 4.949}, "sites": [["K", "1a", 0, 0, 0], ["Mn", "1d", 0.5, 0.5, 0.5], ["Br", "2e", 0, 0.5, 0.5], ["Cl", "1c", 0.5, 0.5, 0]], "relaxed_in": "r²SCAN+U+rVV10 (U = 1.7 eV on Mn)", "starting_structure": "a calculated one from the Alexandria database"}, "ground_state": {"method": "r²SCAN+U+rVV10", "program": "dft", "energy_above_hull_meV_per_atom": 48, "magnetic_order": "antiferromagnetic"}, "notes_on_the_results": {"notes": ["Every transition is moved up by 0.61 eV, which makes the least direct gap 4.72 eV, as in HSE06. The band gap in HSE06 is 4.61 eV, and without phonons nothing is absorbed between the two.", "The transition across r²SCAN+U+rVV10's least direct gap is forbidden or nearly so: its Kane energy 2|p|²/m is under 0.01 eV. The first transition at that point whose mean Kane energy is 1 eV or more lies 0.50 eV higher.", "Direct absorption that is under 1 per μm, but can still matter in a thick piece, begins at the least direct gap of 4.72 eV.", "Some polarisation reaches 1 per μm at 5.01 eV, and at 5.09 eV all of them do, a spread of 0.09 eV. By axis, it is first reached at 5.01 eV across c and 5.09 eV along c.", "Up to 12 eV, the mean ε₂, smoothed by 0.1 eV, has peaks of 4.1 at 6.0 eV, 4.2 at 8.1 eV and 4.6 at 9.2 eV."]}, "run_times": {"this_property": ["HSE06 single point with band energies (10 atoms, 16 k-points, bands at 2 k-points, spin-polarised): 15 s on 16 vCPUs (Intel Xeon).", "r²SCAN+U+rVV10 single point with independent-particle optics (10 atoms, 5×5×5 k-mesh, 106 bands, k·p interpolation between the k-points, spin-polarised): 1.9 min on 4 vCPUs (Intel Xeon).", "r²SCAN+U+rVV10 single point with independent-particle optics (10 atoms, 5×5×5 k-mesh, 1 k-point for the optics, 35 empty bands, spin-polarised): 48 s on 4 vCPUs (Intel Xeon).", "Together these used 15 vCPU-minutes."]}}